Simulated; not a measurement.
{"formula": "MgSn2", "space_group": "Fddd", "property": "Bader charges", "method": {"name": "r²SCAN, with Bader's analysis of the density", "program": "our DFT code", "known_error": "In our tests on over 100 crystals, our DFT code's and VASP's mean charges of an element differed by 0.01 e in the median, and by about 0.3 e at most, in perchlorates, where our DFT code's match a calculation with all the electrons."}, "notes": ["A Bader charge is not an oxidation state: in a salt it's usually smaller, and in an alloy it also counts how the atoms share the space.", "Our own script averages the atoms' charges, and gives any maximum of the density on a bond between two like atoms of a non-metal or metalloid to those atoms.", "Electrons between the atoms, as in an electride, count as an atom's unless the density has a maximum there.", "The values leave out spin–orbit coupling.", "The remaining notes are on the crystal's structure and ground state.", "r²SCAN puts grey tin, the reference for Sn, about 0.1 eV per atom too far below white tin, the metal (against the real difference in Mehl et al., arXiv:2010.07168). So a metal's formation energy can be about 0.1 eV too high for each Sn atom, as our fit to measured intermetallics also finds, with a wide scatter. That changes its energy above the hull only where elemental Sn is a competing phase."], "values": {"mean_charges_e": {"Mg": 1.49, "Sn": -0.74}, "mean_basin_volumes_Å3": {"Mg": 8.0, "Sn": 33.3}}, "structure": {"origin_choice": 2, "cell": {"a": 5.943, "b": 9.425, "c": 10.643}, "sites": [["Mg", "8a", 0.125, 0.125, 0.125], ["Sn", "16f", 0.125, 0.4563, 0.125]], "relaxed_in": "r²SCAN", "starting_structure": "a calculated one from the Alexandria database"}, "ground_state": {"method": "r²SCAN", "program": "our DFT code", "energy_above_hull_meV_per_atom": 169, "magnetic_order": "none"}, "notes_on_the_results": {"notes": ["The remaining notes are on the crystal's structure and ground state.", "Another structure of this formula, one from the Materials Project in space group Cmmm, lies 39 meV per atom below the crystal."]}, "run_times": {"this_property": ["Our DFT code, r²SCAN single point with Bader charges (6 atoms, 9×9×9 k-mesh): 29 s on 4 vCPUs (Intel Xeon)."]}}